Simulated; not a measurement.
{"formula": "ZnSnP2O7", "space_group": "P-1", "property": "electric field gradients and quadrupole couplings", "method": {"name": "r²SCAN", "program": "dft", "known_error": "In our tests on 74 crystals, 83 quadrupole couplings of various elements lay typically 10% from the measured ones, and within 25% four times in five, though small ones can be far off."}, "notes": ["The gradients are for atoms at rest. Vzz is the tensor's principal value of largest size. A coupling is the size of eQVzz/h, for the isotope's tabulated quadrupole moment Q (Stone, IAEA, INDC(NDS)-0833, 2021). A site's number counts its element's sites in the structure's order.", "Spin–orbit coupling is left out, which can move the gradients at and beside Sn. In our tests it moved some heavy elements' by next to nothing, and Bi's in Bi₂Se₃ by over half.", "The remaining notes are on the crystal's structure and ground state.", "The gap in r²SCAN is typically 20 to 30% too narrow, by our tests."], "caution": "Some of these results are doubtful; see the notes after them.", "values": {"sites": {"Zn": {"Vzz_1e21_V_per_m2": 7.21, "asymmetry": 0.44, "Vzz_axis": "at 79° to its shortest bond (to O)", "isotope": "67Zn", "quadrupole_coupling_size_MHz": 21.3, "highest_NQR_line_MHz": 6.16}, "Sn": {"Vzz_1e21_V_per_m2": -20.4, "asymmetry": 0.66}, "P1": {"Vzz_1e21_V_per_m2": 4.51, "asymmetry": 0.76}, "P2": {"Vzz_1e21_V_per_m2": 5.12, "asymmetry": 0.08}, "O1": {"Vzz_1e21_V_per_m2": 10.3, "asymmetry": 0.22, "isotope": "17O", "quadrupole_coupling_size_MHz": 6.37, "highest_NQR_line_MHz": 1.89}, "O2": {"Vzz_1e21_V_per_m2": 9.7, "asymmetry": 0.94, "isotope": "17O", "quadrupole_coupling_size_MHz": 6.0, "highest_NQR_line_MHz": 1.6}, "O3": {"Vzz_1e21_V_per_m2": 9.85, "asymmetry": 0.4, "isotope": "17O", "quadrupole_coupling_size_MHz": 6.1, "highest_NQR_line_MHz": 1.78}, "O4": {"Vzz_1e21_V_per_m2": 10.6, "asymmetry": 0.08, "isotope": "17O", "quadrupole_coupling_size_MHz": 6.59, "highest_NQR_line_MHz": 1.97}, "O5": {"Vzz_1e21_V_per_m2": 9.94, "asymmetry": 0.48, "isotope": "17O", "quadrupole_coupling_size_MHz": 6.16, "highest_NQR_line_MHz": 1.77}, "O6": {"Vzz_1e21_V_per_m2": 10.3, "asymmetry": 0.39, "isotope": "17O", "quadrupole_coupling_size_MHz": 6.36, "highest_NQR_line_MHz": 1.85}, "O7": {"Vzz_1e21_V_per_m2": 13.6, "asymmetry": 0.45, "isotope": "17O", "quadrupole_coupling_size_MHz": 8.42, "highest_NQR_line_MHz": 2.44}}}, "structure": {"cell": {"a": 6.36, "b": 7.093, "c": 7.469, "alpha": 86.88, "beta": 73.12, "gamma": 77.52}, "sites": [["Zn", "2i", 0.0649, 0.2923, 0.4325], ["Sn", "2i", 0.2096, 0.82, 0.9048], ["P", "2i", 0.2242, 0.3762, 0.7829], ["P", "2i", 0.3332, 0.8852, 0.3193], ["O", "2i", 0.0906, 0.2965, 0.9604], ["O", "2i", 0.0845, 0.4422, 0.6424], ["O", "2i", 0.1859, 0.8332, 0.5058], ["O", "2i", 0.3036, 0.7869, 0.1558], ["O", "2i", 0.317, 0.1031, 0.2965], ["O", "2i", 0.3423, 0.5307, 0.8125], ["O", "2i", 0.4123, 0.1993, 0.6741]], "relaxed_in": "r²SCAN", "starting_structure": "a calculated one from the Alexandria database"}, "ground_state": {"method": "r²SCAN", "program": "dft", "energy_above_hull_meV_per_atom": 52, "magnetic_order": "none"}, "notes_on_the_results": {"notes": ["Where the asymmetry is near 1, Vzz's sign and axis say little.", "The remaining notes are on the crystal's structure and ground state.", "Another structure of this formula, one from the Materials Project in space group P2_1/c, lies 20 meV per atom below the crystal."]}, "run_times": {"this_property": ["r²SCAN single point with electric field gradients (22 atoms, 140 k-points): 16 s on 16 vCPUs (AMD EPYC)."]}}